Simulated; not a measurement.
{"formula": "Sr2NiPt3Ge4", "space_group": "P-4m2", "property": "Bader charges", "method": {"name": "r²SCAN, with Bader's analysis of the density", "program": "our DFT code", "known_error": "In our tests on over 100 crystals, our DFT code's and VASP's mean charges of an element differed by 0.01 e in the median, and by about 0.3 e at most, in perchlorates, where our DFT code's match a calculation with all the electrons."}, "notes": ["Sites are numbered by element in the order of the structure's list, and are given only where an element's atoms differ by 0.05 e or more.", "A Bader charge is not an oxidation state: in a salt it's usually smaller, and in an alloy it also counts how the atoms share the space.", "Our own script averages the atoms' charges, and gives any maximum of the density on a bond between two like atoms of a non-metal or metalloid to those atoms.", "Electrons between the atoms, as in an electride, count as an atom's unless the density has a maximum there.", "The values leave out spin–orbit coupling."], "values": {"mean_charges_e": {"Sr": 1.42, "Ni": -0.16, "Pt": -1.16, "Ge": 0.2}, "charges_of_unlike_sites_e": {"Pt1": -1.03, "Pt2": -1.22, "Ge1": 0.34, "Ge2": 0.34, "Ge3": 0.06}, "mean_basin_volumes_Å3": {"Sr": 17.5, "Ni": 15.7, "Pt": 24.5, "Ge": 17.0}}, "structure": {"cell": {"a": 4.37, "c": 10.062}, "sites": [["Sr", "2g", 0, 0.5, 0.2494], ["Ni", "1a", 0, 0, 0], ["Pt", "1b", 0.5, 0.5, 0], ["Pt", "2g", 0, 0.5, 0.6262], ["Ge", "1c", 0.5, 0.5, 0.5], ["Ge", "1d", 0, 0, 0.5], ["Ge", "2g", 0, 0.5, 0.8812]], "relaxed_in": "r²SCAN", "starting_structure": "a calculated one from the Alexandria database"}, "ground_state": {"method": "r²SCAN", "program": "our DFT code", "energy_above_hull_meV_per_atom": 22, "magnetic_order": "none"}, "run_times": {"this_property": ["Our DFT code, r²SCAN single point with Bader charges (10 atoms, 486 k-points): 60 s on 4 vCPUs (AMD EPYC)."]}}